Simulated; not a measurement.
{"formula": "K2UZrS4", "space_group": "P2/m", "property": "plasma frequency and Fermi velocity", "method": {"name": "r²SCAN", "program": "The DFT code and BoltzTraP2 26.3.1", "known_error": "In our tests on 28 metals, its plasma frequencies missed the measured ones by 13% in the median and were mostly too high, most of all in the magnets Fe and FeSn, at 1.7 and 2.6 times the measured."}, "notes": ["BoltzTraP2 interpolated the bands from 1084 irreducible k-points. The sums over the Fermi surface are at 300 K, without spin–orbit coupling. The plasma frequency is Drude's, unscreened. All electrons are taken to have one mean free path λ, which isn't calculated. Correlations that make electrons heavier are left out.", "In reality an actinide's 5f bands are much changed by spin–orbit coupling and by correlation, which are left out, so these figures are only a rough guide wherever those bands reach the Fermi level.", "These are the figures of the magnetic order that is given, and can change much with that order.", "The remaining notes are on the crystal's structure and ground state.", "A partly filled 5f shell has several states in r²SCAN, and a calculation can end in one that is up to 0.1 eV per atom above the lowest, with another gap and another ranking of the magnetic orders. In our tests, r²SCAN's volumes for metals with moments on uranium ran from 4% too small to 7% too large.", "DFT can miss strong correlation in the 5f bands of uranium, so the real states at the Fermi level may be quite different.", "r²SCAN can give a metal moments that are too large, or that the real one lacks, and can choose the wrong order."], "caution": "The crystal's structure or ground state is in some doubt; see the notes after the results.", "values": {"plasma_frequency_eV": 1.83, "rms_fermi_velocity_1e5_m_per_s": 2.63, "resistivity_times_mean_free_path_1e-16_ohm_m2": 41.4, "lowest_plasma_frequency_eV": 1.04, "highest_plasma_frequency_eV": 2.67, "resistivity_times_mean_free_path_along_best_axis_1e-16_ohm_m2": 20.0, "resistivity_times_mean_free_path_along_worst_axis_1e-16_ohm_m2": 108}, "structure": {"cell": {"a": 6.775, "b": 3.901, "c": 7.761, "beta": 106.75}, "sites": [["K", "1a", 0, 0, 0], ["K", "1e", 0.5, 0.5, 0], ["U", "1f", 0, 0.5, 0.5], ["Zr", "1g", 0.5, 0, 0.5], ["S", "2m", 0.2518, 0, 0.709], ["S", "2n", 0.2804, 0.5, 0.2989]], "relaxed_in": "r²SCAN", "starting_structure": "a calculated one from the Alexandria database"}, "ground_state": {"method": "r²SCAN", "program": "dft", "energy_above_hull_meV_per_atom": 29, "magnetic_order": "antiferromagnetic"}, "notes_on_the_results": {"notes": ["The plasma frequency is 2.67 eV along b, 1.34 at 16° from a and 1.04 at 16° from the normal to the ab plane, with a root mean square of 1.83. On their own k-mesh, these sums have 0.45 states per eV and atom at the Fermi level.", "The resistivity times λ is 20.0 × 10⁻¹⁶ Ω m² along b, 75.4 at 15° from a and 108 at 15° from the normal to the ab plane, with a harmonic mean of 41.4.", "The remaining notes are on the crystal's structure and ground state.", "The ground state's moments on uranium are the spins alone, without the orbital moments that spin–orbit coupling brings. The real moments on uranium, and their order, may be quite different, and in many such metals they vanish."]}, "run_times": {"this_property": ["r²SCAN single point with band energies, 8 runs (16 atoms, 240 k-points, spin-polarised): from 72 s (bands at 56 k-points) to 5.3 min (bands at 542 k-points) on 16 vCPUs (Intel Xeon), summing to 23 min.", "BoltzTraP2, band interpolation and Boltzmann transport, 4 runs (16 atoms, 10 bands): from 4 s (56 irreducible k-points) to 10 s (1,084 irreducible k-points) on 4 vCPUs (AMD EPYC), summing to 25 s.", "Together these used 6.1 vCPU-hours."]}}